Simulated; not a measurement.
{"formula": "NdIr2", "space_group": "Fd-3m", "property": "relaxed structure and ground state", "method": {"name": "LAK", "program": "VASP 6.6.1", "in_general": "The crystal is relaxed with density functional theory in VASP, a plane-wave PAW code, using LAK, a meta-GGA functional, with spin. DFT starts from a learned potential's guess (PET-MAD or PET-OMat) where that lies near the starting structure, and from the starting structure too where the guess goes far. A few collinear magnetic orders are tried wherever a moment survives, and the relaxation keeps the starting symmetry unless such an order lowers it. All this is at 0 K, for perfectly ordered crystals, without zero-point energy, spin–orbit coupling, a Hubbard U or long-range dispersion forces. VASP gives the energies, forces and stresses, and our own optimiser moves the atoms and the cell, with the stress corrected for the finite cutoff.", "caveats": ["Holding 4f in the core can leave false steps in formation energy against La and Lu, which keep it in the valence. We haven't measured them in LAK. A frozen 4f shell overstates the lanthanides' contraction. In our r²SCAN tests against measured cells, insulators' volumes were typically 2% too large with Pr or Nd and 1 to 2% too small with Dy to Tm, against 0.5% too large with Y, La or Lu.", "Our PAW files hold the 4f electrons of Nd in the core, as those of a trivalent ion, so its 4f moments and levels are left out unless a method treats that shell by name."]}, "notes": ["Nd is calculated as trivalent, with its 4f electrons held in the core, so their moment and levels are left out.", "Holding 4f in the core can leave false steps in formation energy against La and Lu, which keep it in the valence. We haven't measured them in LAK. A frozen 4f shell overstates the lanthanides' contraction. In our r²SCAN tests against measured cells, insulators' volumes were typically 2% too large with Pr or Nd and 1 to 2% too small with Dy to Tm, against 0.5% too large with Y, La or Lu."], "structure": {"origin_choice": 2, "cell": {"a": 7.731}, "sites": [["Nd", "8a", 0.125, 0.125, 0.125], ["Ir", "16d", 0.5, 0.5, 0.5]], "relaxed_in": "LAK", "starting_structure": "a measured one from the Crystallography Open Database", "before_relaxation": {"space_group": "Fd-3m", "origin_choice": 2, "cell": {"a": 7.605}, "sites": [["Nd", "8a", 0.125, 0.125, 0.125], ["Ir", "16d", 0.5, 0.5, 0.5]]}}, "values": {"volume_Å3_per_atom": 19.26, "density_g_per_cm3": 15.2, "formation_energy_eV_per_atom": -0.791, "band_gap_eV": 0.0, "magnetic_order_without_4f_moments": "none"}, "measured": ["Measured at an unlisted temperature: a = 7.605 Å (Lawrence et al., Physical Review B 29, 568, 1984; COD 1538594). The relaxed volume is 5.0% larger."], "notes_on_the_results": {"notes": ["Relaxed NdIr₂: space group Fd-3m, 6 atoms in the primitive cell, 19.26 Å³ per atom, 15.20 g/cm³", "Neighbours: Nd has 12 Ir at 3.21 Å and 4 Nd at 3.35 Å. Ir has 6 Ir at 2.73 Å and 6 Nd at 3.21 Å [icosahedron].", "Formation energy: −0.791 eV per atom, from double hcp Nd (space group P6_3/mmc, with weak antiferromagnetic 5d moments in LAK) and fcc Ir (space group Fm-3m).", "Magnetism: no moments. No lower state came from starting with parallel spins. Nd's 4f moment is left out, since its 4f electrons are held in the core.", "Band gap (LAK): none, so it is a metal. The density of states at the Fermi level, averaged over about 0.1 eV, is 0.40 per eV per atom."]}, "run_times": {"this_calculation": ["VASP, LAK single point, 4 runs (6 atoms): from 69 s (6×6×6 k-mesh, light settings) to 2.8 min (6×6×6 k-mesh, spin-polarised, light settings) on 4 vCPUs (AMD EPYC), summing to 7.6 min.", "The learned potential PET-OMat, finite-difference Hessian to precondition DFT's relaxation (6 atoms): 10 s on 4 vCPUs (AMD EPYC).", "VASP, LAK relaxation (6 atoms, 6×6×6 k-mesh, 3 steps): 4.2 min on 4 vCPUs (AMD EPYC).", "VASP, LAK single point with band energies (6 atoms, 7×7×7 k-mesh, bands at 45 k-points): 3.9 min on 4 vCPUs (AMD EPYC).", "Together these used 63 vCPU-minutes."]}}